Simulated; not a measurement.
{"film": "amorphous In–Ga–Zn oxide (In:Ga:Zn = 4:2:3)", "defect": "a doubly ionised oxygen vacancy", "series": "Oxygen vacancies in whole cells of amorphous In–Ga–Zn oxides, from film to film", "method": "Plane-wave PAW DFT in our DFT code, at the one k-point (¼, ¼, ¼) and at the film's own fixed lattice. r²SCAN found the structures, with the middle of a smooth cutoff at 330 eV in the searches and then at 540 eV. HSE06, DD-PBE0 and HISS are single points at those structures, at 510 eV. DD-PBE0 has 1/ε∞ = 0.267 of exact exchange, by the film's calculated ε∞, and HISS is a double range-separated hybrid. An even number of electrons was relaxed without spin, and then tested for a lower magnetic state in r²SCAN, but not in the hybrids. \"HSE06, relaxed\" has each structure converged again in HSE06. The search alone was at the k-point (½, ½, ½). A site is named by the metals about its O in the perfect film. A vacancy's site is the O's place that is left over when all O are matched to those by the least movement. The vacancy was relaxed at every O, and again with each near O halfway into it. Further starts came from a learned potential, which relaxed nine hard shakes at every O, and annealed the 16 lowest sites for 16 ps at up to 900 K. The neutral vacancy was relaxed at every O and about the lowest ionised forms, with metals drawn together, but had no anneal of its own, which may raise the level. A neutral form counts only if it keeps its electrons, though one that gives them to the conduction band may lie lower. A minimum or a hop wasn't kept if its atoms that move over 0.5 Å (16 or more, for a neutral form) form a chain across the cell, and so join their own images. A glass can relax for good when it's disturbed. So at low or limiting minima the defect was undone and the film relaxed, and any gain of over 0.05 eV was added back there, and at each minimum that is nearer to that film than to the first. That test can miss a gain, so a low site may still owe some of its depth to one. It can also find a gain that a form hadn't taken, which puts that form too high. A vacancy's O was put back in its own place and in other holes, 24 of them for the lowest sites. A minimum's chain across the cell was counted from the first film. But once the search had ended, up to two refused minima of charge +2 were tested further, if they lay over 0.05 eV under the lowest and had no chain as counted from a film that had relaxed for good. Each was kept if it stayed that low after more tests for a gain, and also after allowing for its change against plain vacancies in a cell four times as large. A gain that those tests found was also added back at any kept minimum that is nearer to its film than to every earlier one. The table's energies are r²SCAN single points at 540 eV on the search's structures. An O's lowest minimum may also be one that the search for hops came upon, and the low sites were searched hardest. The cell's lowest were relaxed again at 540 eV. A linear fit of ours, of the hybrids' energies to interatomic distances, then picked any further minima of charge +2 that a hybrid might put under the lowest, and up to three of those were converged too. One was passed over if it lay in another relaxed film, or if its own or a neighbour's undoing showed a gain in r²SCAN, or by that fit one of over half its depth in a hybrid. No value is the fit's. A formation energy has the Fermi level at the same method's conduction edge, with the atoms at rest, counts O from ½O₂ and H from ½H₂, and has Kumagai and Oba's correction for a charge's images, as the mean over the cell's converged structures at that charge. The level is the Fermi level at which the lowest forms that were found at the two charges tie, wherever they lie in the cell. It's counted from that edge, so one in the gap is negative. Lengths, charges and harmonic wavenumbers are r²SCAN's. In, Ga and Zn count as bonded to O within 2.65, 2.35 and 2.5 Å, and to H within 2.45, 2.2 and 2.25. A bond to O is broken or made if it passes that by 0.15 Å on both sides.", "film's_making": "The film is modelled by 6 cubic, periodic and stoichiometric cells of 168 atoms, with no surface and no hydrogen of their own. A learned potential cooled each from a melt, at 10 K/ps from 1,900 to 700 K, at no pressure. 2 more of this film's cells were dropped for beginning to crystallise. r²SCAN relaxed the cells to zero pressure, though a cube keeps a shear stress of about 1 GPa, and aged them: it put a vacancy (neutral, and +2) or a proton at each O, or a hydride beside each metal atom, relaxed, undid that and relaxed again, and kept any form that was over 0.04 eV lower with no O–O or metal–metal bond. A wider search can still find lower ones. A sputtered or ALD film isn't made so, and its structure may differ.", "known_errors": "In six cells of different compositions, r²SCAN's search for the ionised vacancy went on with more starts at every O, about 65% more hops and a longer anneal at 1,000 K, which lowered the lowest site in two, by 0.05 and 0.15 eV (2 and 10% of the long-range barrier). None of those cells was of lowered density. A minimum that is nearer to several relaxed films than to the first takes the greatest of their gains, which may be too much. At the search's own sites every method takes r²SCAN's gain, which the lowest has in about a third of the cells. Some of a site's depth in a hybrid may be a gain of the film's that r²SCAN lacks. The remaining tests were of defects at single sites in such films. Forms in five compositions were relaxed again in cells eight times as large, in r²SCAN at the lower cutoff and with no new search. Some bare vacancies then gave their electrons to the band, and fell by 0.4 to 1.5 eV (30% of r²SCAN's gap or more), so the small cell can hold forms that a film wouldn't. They were all three neutral ones whose filled level lay within 0.3 eV of the conduction edge, three of 13 from there to 0.7, and seven of nine at +1 within 0.6, but none of 13 deeper forms. With electrons kept at the defect, 39 levels moved by 0.05 eV (root mean square; 4% of that gap), and 81 formation energies by 0.06, but 20 others, in which more than five atoms move over 0.5 Å, by 0.18 (15%). At the same structures, 16 r²SCAN levels differed in VASP by 0.04 eV, and 40 formation energies by 0.07 (root mean squares; 3 and 5% of the gap). From each method's conduction edge, 29 levels lay on average 0.57 eV higher in r²SCAN than in the RPA with G₀W₀'s edge, and 0.40 higher in HSE06 (19 and 14% of G₀W₀'s gap). DD-PBE0's and HISS's differed from the RPA's by 2 and 5% of it (root mean squares), though their gaps are 17% wider.", "lab_check": "We found no measured thermodynamic level or formation energy of this defect in an amorphous film, so those and their trends with composition are unchecked. In crystalline ZnO, each method makes the vacancy deep, with no stable +1 charge, as is observed. Its filled level's depth there was 32% (1.0 eV) less than its absorption peak's energy in HSE06, which misses our bar of 0.8 eV, and 9 to 11% less in DD-PBE0 and HISS. With no bar set, 53 neutral vacancies' filled levels in amorphous InGaZnO₄ were compared with the mean optical depths of states in two sorts of transistor, which were put down to vacancies only by comparison with DFT. On average HSE06's were 17 and 31% too shallow, DD-PBE0's 36 and 13% too deep, and HISS's within 15%. HSE06's gap of amorphous InGaZnO₄ is 21% under measured ones, and DD-PBE0's and HISS's are 8 to 9% over.", "cell": {"name": "cell 1", "atoms": "In32 Ga16 Zn24 O96", "side_Å": 12.83, "film's_density_g/cm³": 6.04, "defects_per_cm³": "5e+20"}, "table_in_r²SCAN": {"columns": "the O that was taken out and its metals; after a plain relaxation, the O whose place is vacant, the furthest move of an atom in Å and the energy; and the energy of the lowest minimum that was found with the first O's place vacant. Energies are in eV, over the table's lowest.", "rows": ["72 In3Ga 131 2.8 0.91 none", "73 InGaZn2 73 0.5 1.28 1.28", "74 In4 74 0.7 1.36 1.36", "75 In3Zn 75 0.8 2.22 2.16", "76 InGaZn2 76 0.5 1.61 0.68", "77 In2Zn2 77 1.3 0.59 0.53", "78 InGaZn 78 0.9 1.88 1.88", "79 Zn4 79 1.0 0.82 0.82", "80 In3Zn 80 0.7 1.01 0.86", "81 In3Zn 81 0.7 1.12 1.12", "82 In2Ga 82 1.2 0.90 0.88", "83 Ga2Zn2 83 0.8 1.38 1.38", "84 In2Ga 84 1.4 1.17 1.17", "85 InZn3 85 1.2 0.95 0.72", "86 InGaZn 86 0.9 0.55 0.55", "87 InGa2 87 1.0 2.61 2.36", "88 In2Ga 88 1.1 1.72 1.72", "89 In2Ga 89 1.2 1.37 1.37", "90 In2Ga 90 1.1 0.84 0.83", "91 InGaZn2 91 1.0 1.00 1.00", "92 InGaZn 92 0.8 1.77 1.77", "93 In3 93 0.8 0.97 0.93", "94 In2GaZn 94 0.8 1.22 1.22", "95 InZn3 95 1.6 2.06 2.06", "96 In2Zn 96 0.9 2.70 2.70", "97 In3Zn 166 1.7 0.82 0.95", "98 In2Zn2 98 1.0 1.89 1.89", "99 InGa2 99 0.8 0.67 0.25", "100 InGaZn 100 0.7 0.60 0.57", "101 In2Zn2 101 0.8 1.48 0.97", "102 In3Ga 102 1.0 1.80 1.57", "103 In4 103 0.6 1.42 1.16", "104 InZn3 104 1.0 1.27 0.80", "105 Ga2Zn 105 0.9 2.22 2.22", "106 In2Zn 106 1.1 1.78 1.78", "107 In2Ga 110 1.5 2.15 1.74", "108 InGa2Zn 108 1.1 0.97 0.92", "109 In2Zn2 109 1.4 1.32 1.32", "110 In3Zn 110 0.9 1.25 1.25", "111 In3 99 2.2 0.67 1.41", "112 In3Zn 93 2.1 0.97 0.89", "113 InGa2 113 1.1 0.50 0.27", "114 In2Zn2 114 0.5 0.46 0.40", "115 InGa2Zn 115 1.0 1.79 1.79", "116 InGaZn 116 0.8 1.73 1.46", "117 In3Zn 117 0.7 1.09 0.97", "118 In2Zn2 118 0.5 1.18 1.14", "119 In3 93 2.2 0.97 none", "120 InGaZn 120 0.8 2.55 2.55", "121 In2Ga2 121 0.8 1.03 1.03", "123 In3Zn 109 2.9 1.34 2.13", "124 InGa2 166 2.3 1.15 2.24", "125 InGa2Zn 125 1.5 1.85 1.85", "126 InGaZn 126 1.0 0.47 0.45", "127 InZn2 127 0.8 0.51 0.19", "128 In3Ga 128 0.7 2.65 2.65", "129 InZn2 129 0.8 0.95 0.89", "130 In2GaZn 130 0.5 1.48 1.33", "131 In2Ga 131 0.5 0.92 0.28", "132 InGaZn2 132 1.3 1.18 1.18", "133 InGa2 100 2.1 0.57 none", "134 In2Ga 134 0.9 0.29 0.29", "135 InGaZn2 100 2.7 0.78 none", "136 In2Ga2 136 1.1 1.58 1.58", "137 InGaZn2 137 0.5 2.10 2.09", "138 In2Zn2 138 1.1 1.24 1.24", "139 In3Zn 139 1.0 0.39 0.39", "140 In4 140 0.8 1.71 1.71", "141 In2Zn2 141 0.7 1.14 1.09", "142 InGa2Zn 142 0.5 1.59 1.51", "143 In3Zn 143 0.8 1.19 0.84", "144 GaZn3 144 0.5 1.50 1.44", "145 In3Zn 145 0.6 2.36 2.36", "146 Ga2Zn2 146 0.8 2.61 1.34", "147 In2Zn 147 0.6 1.37 0.85", "148 In3Zn 93 2.9 0.97 none", "149 In2Ga 103 2.5 1.42 2.05", "150 InGaZn 150 0.4 1.31 0.63", "151 In2Zn2 151 0.5 1.23 1.23", "152 In3Zn 152 0.7 0.58 0.17", "153 In2Ga 153 1.0 1.50 1.01", "154 In3Zn 154 1.6 1.39 1.31", "155 InGa2Zn 155 0.5 2.20 1.65", "156 InZn3 156 0.6 1.71 1.65", "157 In2Ga 157 1.2 1.88 1.88", "158 In2Zn2 158 1.1 1.38 1.38", "159 In2Ga2 159 0.4 0.82 0.82", "160 In3Zn 160 0.7 1.24 0.71", "161 In3 161 0.9 1.96 1.92", "162 In2GaZn 162 1.2 0.67 0.00", "163 In2GaZn 163 0.7 2.24 2.24", "164 GaZn3 164 1.4 0.72 0.69", "165 InGaZn 165 0.8 1.01 0.97", "166 In2GaZn 166 0.9 1.15 0.69", "167 In2Ga 167 1.3 1.47 1.47"], "after_a_plain_relaxation": {"mean_eV": 1.34, "standard_deviation_eV": 0.58, "mean_by_metals_eV": {"In3": "1.14 at 4 sites", "In2Ga2": "1.14 at 3 sites", "In2Zn2": "1.19 at 10 sites", "In3Zn": "1.20 at 15 sites", "In2Ga": "1.30 at 12 sites", "InGaZn": "1.32 at 9 sites", "InGaZn2": "1.32 at 6 sites", "In2GaZn": "1.35 at 5 sites", "InGa2": "1.36 at 6 sites", "In4": "1.50 at 3 sites", "InZn3": "1.50 at 4 sites", "InGa2Zn": "1.68 at 5 sites", "In3Ga": "1.79 at 3 sites", "In2Zn": "1.95 at 3 sites"}}}, "cell's_gap_eV": {"r²SCAN": 1.17, "HSE06": 2.24, "DD-PBE0": 3.1, "HISS": 3.19, "HSE06, relaxed": 2.29}, "lowest_at_charge_+2": [{"site": "O 162 (In2GaZn)", "its_metals_in_the_perfect_film_(and_how_many_O_each_has)": "Ga at 1.91 Å (5 O), In at 2.11 Å (5 O), Zn at 2.20 Å (5 O), In at 2.26 Å (6 O)", "film's_change": {"furthest_move": "O by 1.61 Å", "move_over_0.5_Å": "10 O, 2 Ga, 1 In and 2 Zn", "bonds_broken": "3 In–O, 2 Ga–O and 4 Zn–O", "bonds_made": "7 In–O, 2 Ga–O and 3 Zn–O"}, "atoms_within_3.5_Å_xyz": "O -0.87 0.50 1.74; Ga -0.34 1.87 0.67; O 0.05 1.68 -1.13; In 0.70 -0.19 -1.91; O -1.07 -1.21 -1.36; In -1.91 -1.08 0.87; Zn 1.65 -1.92 0.61; O -0.04 -2.26 1.53; O 1.20 2.19 1.61; O 1.52 -2.13 -1.44; O 3.00 -0.51 0.60; O -3.10 0.30 -0.36; Zn -0.28 -3.00 -1.51; O 2.64 0.90 -2.01; Zn 2.65 0.89 2.08", "formation_energy_eV": {"r²SCAN": 1.9, "HSE06": 1.9, "DD-PBE0": 2.63, "HSE06, relaxed": 1.97}, "notes": ["Here or in a minimum beside it the film itself has relaxed for good, for which 0.07 eV, from the search, was added to every method's energy."]}, {"site": "O 162 (In2GaZn)", "its_metals_in_the_perfect_film_(and_how_many_O_each_has)": "Ga at 1.91 Å (5 O), In at 2.11 Å (5 O), Zn at 2.20 Å (5 O), In at 2.26 Å (6 O)", "film's_change": {"furthest_move": "O by 1.62 Å", "move_over_0.5_Å": "10 O, 2 Ga, 3 Zn and 1 In", "bonds_broken": "3 In–O, 2 Ga–O and 4 Zn–O", "bonds_made": "7 In–O, 2 Ga–O and 4 Zn–O"}, "atoms_within_3.5_Å_xyz": "O 0.18 1.65 -1.09; O -0.86 0.49 1.74; Ga -0.34 1.86 0.68; In 0.65 -0.21 -1.91; O -1.10 -1.22 -1.35; In -1.93 -1.08 0.88; Zn 1.63 -1.90 0.62; O -0.05 -2.26 1.54; O 1.51 -2.10 -1.45; O 1.18 2.21 1.66; O 2.96 -0.48 0.58; O -3.11 0.31 -0.35; Zn -0.29 -3.01 -1.49; Zn 2.63 0.90 2.11", "formation_energy_eV": {"r²SCAN": 1.91, "HSE06": 1.9, "DD-PBE0": 2.62, "HSE06, relaxed": 1.95}, "notes": ["Here or in a minimum beside it the film itself has relaxed for good, for which 0.07 eV, from the search, was added to every method's energy."]}, {"site": "O 152 (In3Zn)", "its_metals_in_the_perfect_film_(and_how_many_O_each_has)": "In at 2.12 Å (5 O), In at 2.14 Å (6 O), Zn at 2.22 Å (5 O), In at 2.23 Å (6 O)", "film's_change": {"furthest_move": "O by 1.75 Å", "move_over_0.5_Å": "4 O", "bonds_broken": "2 In–O, 1 Ga–O and 2 Zn–O", "bonds_made": "4 In–O and 4 Zn–O"}, "atoms_within_3.5_Å_xyz": "O 1.32 0.82 -0.93; O -0.29 -0.51 1.82; O -1.23 -0.77 -1.30; In 0.89 1.17 1.32; In -0.61 1.47 -1.53; In -1.87 -1.14 0.65; O -0.71 2.32 0.47; Zn 2.31 -0.93 -0.85; Zn 0.03 -2.45 -1.24; O 1.55 -2.40 0.24; O 2.38 -0.13 2.24; In 1.11 -1.99 2.45; O 1.56 -1.75 -2.44; O -1.13 -3.21 0.29; O -3.25 0.53 1.12", "formation_energy_eV": {"r²SCAN": 2.07, "HSE06": 2.28, "DD-PBE0": 3.05, "HISS": 3.45, "HSE06, relaxed": 2.31}}], "lowest_at_charge_0,_from_216_starts": [{"site": "O 129 (InZn2)", "trapped_electrons": {"of_the_highest_filled_level": "In with 4 O has 19% (and gains 0.73 e), Zn with 3 O has 13% (and gains 0.29 e), Zn with 3 O has 7% (and gains 0.16 e)", "closest_of_those_metals": "In–Zn at 2.71 Å, against 3.34 in the perfect film"}, "film's_change": {"furthest_move": "Zn by 0.66 Å", "move_over_0.5_Å": "1 Zn and 1 In", "bonds_made": "1 Zn–O"}, "atoms_within_3.5_Å_xyz": "In 0.19 1.44 0.43; Zn 1.48 -0.66 -0.70; Zn -0.99 -1.01 1.24; O 0.54 -0.91 2.47; O 1.45 0.52 -2.37; O -1.87 2.23 -0.14; O -2.56 -0.49 -1.35; O -1.01 -2.89 0.55; O 1.55 -2.58 -0.89; O -0.89 1.89 2.36; O 0.41 2.90 -1.35; O 1.77 2.41 1.55; O 3.38 -0.04 -0.47; O -2.77 -0.40 1.98", "formation_energy_eV": {"r²SCAN": 2.92, "HSE06": 2.7, "DD-PBE0": 2.75, "HISS": 3.16, "HSE06, relaxed": 2.71}}, {"site": "O 141 (In2Zn2)", "trapped_electrons": {"of_the_highest_filled_level": "In with 3 O has 21% (and gains 0.71 e), Zn with 3 O has 12% (and gains 0.27 e), Zn with 3 O has 7% (and gains 0.15 e)", "closest_of_those_metals": "In–Zn at 2.70 Å, against 3.13 in the perfect film"}, "film's_change": {"furthest_move": "Zn by 0.47 Å", "bonds_made": "1 Zn–O"}, "atoms_within_3.5_Å_xyz": "In 0.03 -0.87 1.51; Zn -0.06 1.66 0.56; Zn -1.70 0.04 -0.91; O 0.31 -2.25 -0.92; O -0.62 0.47 -2.46; In 1.16 -0.95 -2.36; O 2.48 0.42 -1.47; O -1.18 1.76 2.13; O 1.90 2.23 0.67; O 2.24 -1.05 1.80; O -0.32 2.95 -0.90; O -2.64 1.60 -0.32; In 3.04 0.42 0.55; O -2.57 -1.53 -1.77", "formation_energy_eV": {"r²SCAN": 2.95, "HSE06": 2.71, "DD-PBE0": 2.76, "HISS": 3.17, "HSE06, relaxed": 2.71}}], "level_(+2/0)_from_the_conduction_edge_eV": {"r²SCAN": 0.51, "HSE06": 0.4, "DD-PBE0": 0.06, "HISS": 0.25, "HSE06, relaxed": 0.38}, "methods_agree_on_its_sign": true, "notes": ["The defect was undone at 46 minima of charge +2, and gains of up to 0.07 eV were added back at 165 of all 540."], "run_times": ["rough r²SCAN relaxations of a search, in our DFT code, 90 runs (167 to 168 atoms): 52 to 620 s each on 8 vCPUs (AMD EPYC, Intel Xeon).", "relaxations with a learned potential, and not DFT, 2 runs (167 atoms): 65 to 90 s each on one shared H100.", "rough r²SCAN relaxations of a search, in our DFT code, 29 runs (167 atoms): 23 to 56 s each on one H200.", "anneals by molecular dynamics, and relaxations with a learned potential, and not DFT, 2 runs (167 atoms): 293 to 347 s each on one shared H100.", "r²SCAN single points at the search's sites, with the search for lower states, in our DFT code, 6 runs (167 atoms): 98 to 117 s each on one H200.", "r²SCAN relaxation and single point, in our DFT code, 9 runs (167 to 168 atoms): 12 to 23 s each on one H200.", "single points in HSE06, DD-PBE0, HISS, with the search for lower states, in our DFT code, 19 runs (167 to 168 atoms): 37 to 66 s each on one H200.", "HSE06 relaxation and single point, in our DFT code, 9 runs (167 to 168 atoms): 20 to 34 s each on one H200.", "single points in r²SCAN, HSE06, DD-PBE0, HISS, with the search for lower states, in our DFT code (168 atoms): 123 s on one H200.", "single points in HSE06, with the search for lower states, in our DFT code (168 atoms): 40 s on one H200.", "the whole cell's rough r²SCAN force constants, by finite differences, in our DFT code, 15 runs (167 atoms): 112 to 208 s each on one H200.", "r²SCAN saddle search and single point, in our DFT code, 10 runs (167 atoms): 13 to 20 s each on one H200.", "HSE06 saddle search and single point, in our DFT code, 10 runs (167 atoms): 32 to 69 s each on one H200.", "the molecule O₂ in each method, in our DFT code (2 atoms): 291 s on 8 vCPUs (AMD EPYC).", "r²SCAN saddle search and single point, in our DFT code, 5 runs (167 atoms): 460 to 693 s each on 8 vCPUs (Intel Xeon).", "single points in HSE06, DD-PBE0, HISS, with the search for lower states, in our DFT code, 5 runs (167 atoms): 39 to 49 s each on one H100.", "HSE06 saddle search and single point, in our DFT code, 5 runs (167 atoms): 29 to 40 s each on one H100.", "the whole cell's rough r²SCAN force constants, by finite differences, in our DFT code, 5 runs (167 atoms): 137 to 158 s each on one H100."]}